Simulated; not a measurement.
{"formula": "Sc2PdCu", "space_group": "Fm-3m", "property": "Bader charges", "method": {"name": "r²SCAN, with Bader's analysis of the density", "program": "our DFT code", "known_error": "In our tests on over 100 crystals, our DFT code's and VASP's mean charges of an element differed by 0.01 e in the median, and by about 0.3 e at most, in perchlorates, where our DFT code's match a calculation with all the electrons."}, "notes": ["A Bader charge is not an oxidation state: in a salt it's usually smaller, and in an alloy it also counts how the atoms share the space.", "Our own script averages the atoms' charges, and gives any maximum of the density on a bond between two like atoms of a non-metal or metalloid to those atoms.", "Electrons between the atoms, as in an electride, count as an atom's unless the density has a maximum there."], "structure": {"cell": {"a": 6.538}, "sites": [["Sc", "8c", 0.25, 0.25, 0.25], ["Pd", "4a", 0, 0, 0], ["Cu", "4b", 0.5, 0.5, 0.5]], "relaxed_in": "r²SCAN", "starting_structure": "a calculated one from the Alexandria database"}, "values": {"mean_charges_e": {"Sc": 1.55, "Pd": -1.88, "Cu": -1.22}, "mean_basin_volumes_Å3": {"Sc": 11.2, "Pd": 26.5, "Cu": 20.9}}, "ground_state": {"method": "r²SCAN", "program": "our DFT code", "energy_above_hull_meV_per_atom": 4, "magnetic_order": "none"}, "run_times": {"this_property": ["Our DFT code, r²SCAN single point with Bader charges (4 atoms, 15×15×15 k-mesh): 10 s on 4 vCPUs (AMD EPYC)."]}}